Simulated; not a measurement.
{"formula": "AgAsSe2", "space_group": "P4mm", "property": "plasma frequency and Fermi velocity", "method": {"name": "r²SCAN", "program": "The DFT code and BoltzTraP2 26.3.1", "known_error": "In our tests on 28 metals, its plasma frequencies missed the measured ones by 13% in the median and were mostly too high, most of all in the magnets Fe and FeSn, at 1.7 and 2.6 times the measured."}, "notes": ["BoltzTraP2 interpolated the bands from 3735 irreducible k-points. The sums over the Fermi surface are at 300 K, without spin–orbit coupling. The plasma frequency is Drude's, unscreened. All electrons are taken to have one mean free path λ, which isn't calculated. Correlations that make electrons heavier are left out.", "The remaining notes are on the crystal's structure and ground state.", "r²SCAN puts Cu's and Ag's filled d levels too high, so such a compound's gap is typically 0.6 to 1.1 eV too narrow, and can close."], "caution": "Some of these results are doubtful; see the notes after them.", "structure": {"cell": {"a": 3.843, "c": 6.132}, "sites": [["Ag", "1a", 0, 0, 0], ["As", "1b", 0.5, 0.5, 0.4937], ["Se", "1a", 0, 0, 0.5668], ["Se", "1b", 0.5, 0.5, 0.1118]], "relaxed_in": "r²SCAN", "starting_structure": "a calculated one from the Alexandria database"}, "values": {"plasma_frequency_eV": 0.77, "rms_fermi_velocity_1e5_m_per_s": 4.24, "resistivity_times_mean_free_path_1e-16_ohm_m2": 411, "lowest_plasma_frequency_eV": 0.26, "highest_plasma_frequency_eV": 0.92, "resistivity_times_mean_free_path_along_best_axis_1e-16_ohm_m2": 289, "resistivity_times_mean_free_path_along_worst_axis_1e-16_ohm_m2": null}, "ground_state": {"method": "r²SCAN", "program": "dft", "energy_above_hull_meV_per_atom": 43, "magnetic_order": "none"}, "notes_on_the_results": {"notes": ["The plasma frequency is 0.92 eV in the ab plane and 0.26 along c, with a root mean square of 0.77. On their own k-mesh, these sums have 0.028 states per eV and atom at the Fermi level.", "The resistivity times λ is 289 × 10⁻¹⁶ Ω m² in the ab plane and 2700 along c, with a harmonic mean of 411. A product of over 999 isn't given as a value, since it is only rough, and the k-mesh's noise can make it far too low.", "In this method it has few carriers, whose number rests on a slight overlap of the bands, so these figures are only rough.", "The remaining notes are on the crystal's structure and ground state.", "The crystal lies 43 meV per atom above another structure of this formula, one built by analogy with a form of AgAsS₂, in space group R-3."]}, "run_times": {"this_property": ["r²SCAN single point with band energies, 7 runs (4 atoms, 490 k-points): from 15 s (bands at 90 k-points) to 25 s (bands at 540 k-points) on 4 vCPUs (AMD EPYC), summing to 2.5 min.", "r²SCAN single point with band energies, 3 runs (4 atoms, 490 k-points): from 15 s (bands at 1,352 k-points) to 21 s (bands at 1,867 k-points) on 16 vCPUs, summing to 57 s.", "BoltzTraP2, band interpolation and Boltzmann transport, 4 runs (4 atoms, 2 bands): from 4 s (90 irreducible k-points) to 12 s (1,352 irreducible k-points) on 4 vCPUs (AMD EPYC), summing to 25 s.", "BoltzTraP2, band interpolation and Boltzmann transport (4 atoms, 2 bands, 3,735 irreducible k-points): 60 s on 32 vCPUs (Intel Xeon).", "Together these used 59 vCPU-minutes."]}}